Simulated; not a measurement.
{"formula": "Ti6NbPt5", "space_group": "P2/m", "property": "plasma frequency and Fermi velocity", "method": {"name": "r²SCAN", "program": "The DFT code and BoltzTraP2 26.3.1", "known_error": "In our tests on 28 metals, its plasma frequencies missed the measured ones by 13% in the median and were mostly too high, most of all in the magnets Fe and FeSn, at 1.7 and 2.6 times the measured."}, "notes": ["BoltzTraP2 interpolated the bands from 3146 irreducible k-points. The sums over the Fermi surface are at 300 K, without spin–orbit coupling. The plasma frequency is Drude's, unscreened. All electrons are taken to have one mean free path λ, which isn't calculated. Correlations that make electrons heavier are left out.", "These are the figures of the magnetic order that is given, and can change much with that order.", "The remaining notes are on the crystal's structure and ground state.", "r²SCAN can give a metal moments that are too large, or that the real one lacks, and can choose the wrong order."], "structure": {"cell": {"a": 4.565, "b": 6.21, "c": 6.886, "beta": 103.65}, "sites": [["Ti", "2i", 0, 0.2497, 0], ["Ti", "4o", 0.3697, 0.2462, 0.6561], ["Nb", "1d", 0.5, 0, 0], ["Pt", "1e", 0.5, 0.5, 0], ["Pt", "2m", 0.1118, 0, 0.3209], ["Pt", "2n", 0.1035, 0.5, 0.3167]], "relaxed_in": "r²SCAN", "starting_structure": "a calculated one from the Alexandria database"}, "values": {"plasma_frequency_eV": 2.97, "rms_fermi_velocity_1e5_m_per_s": 2.94, "resistivity_times_mean_free_path_1e-16_ohm_m2": 17.8, "lowest_plasma_frequency_eV": 2.04, "highest_plasma_frequency_eV": 3.5, "resistivity_times_mean_free_path_along_best_axis_1e-16_ohm_m2": 14.3, "resistivity_times_mean_free_path_along_worst_axis_1e-16_ohm_m2": 31.3}, "ground_state": {"method": "r²SCAN", "program": "dft", "energy_above_hull_meV_per_atom": 59, "magnetic_order": "antiferromagnetic"}, "notes_on_the_results": {"notes": ["The plasma frequency is 3.50 eV along b, 3.17 along [10−1] and 2.04 at 25° from [101], with a root mean square of 2.97. On their own k-mesh, these sums have 0.62 states per eV and atom at the Fermi level.", "The resistivity times λ is 14.3 × 10⁻¹⁶ Ω m² along b, 15.1 at 2° from [10−1] and 31.3 at 25° from [101], with a harmonic mean of 17.8."]}, "run_times": {"this_property": ["r²SCAN single point with band energies, 22 runs (24 atoms, 240 k-points, spin-polarised): from 1.7 min (bands at 315 k-points) to 6.0 min (bands at 320 k-points) on 16 vCPUs, summing to 90 min.", "BoltzTraP2, band interpolation and Boltzmann transport, 5 runs (24 atoms, 30 bands): from 5 s (63 irreducible k-points) to 98 s (3,146 irreducible k-points) on 4 vCPUs (AMD EPYC), summing to 2.2 min.", "Together these used 24 vCPU-hours."]}}